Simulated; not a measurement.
{"property": "formation energy and charge levels of a defect in a 2D semiconductor or insulator", "host": "monolayer PdSe₂ (pentagonal)", "formula": "PdSe2", "defect": "Al on a site of Se", "symbol": "Al_Se", "series": ["Atoms on a site of Se, in monolayer PdSe₂, with what is put in changing", "Monolayers with Al on the site of an anion, with the host changing"], "method": "Plane-wave PAW DFT in our DFT code, on a free-standing monolayer that repeats only in its plane, with no symmetry and no vibrations. r²SCAN+rVV10 made 65 rough relaxations in a cell of 48 sites at one k-point, from different sites, remade bonds, random moves and net spins, and from the lowest neutral shapes among 120 relaxations in a learned potential. The search had no starts from the learned potential PET-MAD. In 3,051 other cases its starts gave a neutral form over 0.1 eV (4% of a typical gap) below the other first starts' in 1.0%, and such a form of another defect in 2.4%. That test covered only neutral states. r²SCAN+rVV10 relaxed the lowest few at each charge in the main cell of 72 sites at Γ, and HSE06, which has no dispersion here, relaxed the lowest few of those, and each charge's shape at the next. r²SCAN+rVV10 also tried HSE06's lowest. rev-vdW-DF2 relaxed only r²SCAN+rVV10's lowest, or failing that HSE06's. Each of these three functionals has its own lattice, which is held. Forces were brought under 0.025 eV/Å. The charges from −2 to +2 were tried. The screened hybrid is a single point on HSE06's structure. It is r²SCAN with a share of exact exchange that follows the sheet's calculated screening, from 7% at short range to 100% at long range. Spin–orbit coupling is only in the values that name it, which are single points with any moment along the normal. Each listed charge's lowest state in the main cell was tested by our DFT code's search for lower electronic states. A charged cell is corrected to a lone defect by our own form of the dielectric-slab correction (after Komsa and others, Phys. Rev. X 4, 031044), with r²SCAN+rVV10's static polarisabilities and the far atoms' potentials.", "lab_check_and_known_error": "This kind missed its lab check for levels, sites and ionisation energies, and passed it for the type of doping. The levels were measured by tunnelling in Mo and W dichalcogenides on substrates, while these sheets are free, and are themselves uncertain by 0.1 to 0.35 eV. With spin–orbit shifts added, HSE06's one-electron levels missed 21 measured depths by 0.30 eV on average (14% of the gap, against a mark of 10%), mostly by being shallower, and ordered 87% of clearly different pairs rightly. Its charge transition levels missed 12 by 0.29 eV (15%), the screened hybrid's by 0.27 (14%), and both ordered only 55% rightly. HSE06 had the measured type of doping in 24 of 26 cases, and the site, shape or spin in 10 of 14, some of them measured on thicker crystals, and two hosts' ionisation energies missed by 3% on average. Before doubtful measurements were set aside those were 25 of 29, 10 of 15 and, for three hosts, 6%. No formation energy was checked against a measurement. In r²SCAN+rVV10, and mostly in Mo and W dichalcogenides, a cell about twice as large moved formation energies and levels by 0.02 eV on average (under 1% of the mean energy or gap), though a shallow carrier's can move by 0.2. In that functional VASP repeated 49 formation energies to 0.02 eV on average (0.7% of their mean size), and 99 levels to under 0.01 eV (0.3% of the gap). In 59 cases from across this kind, a search with three times the starts found an HSE06 state that was over 0.1 eV lower (4% of a typical gap) at 10 of 195 charges, by up to 0.85 eV, though at none in a Mo or W dichalcogenide.", "definitions": "A defect counts as named while its guests stay near their sites and no other atom leaves its own by most of a bond. Other defects of the same atoms, such as swaps, weren't searched in full. Charge transition levels are thermodynamic, between the lowest shapes and spins found at each charge, and include the weakly screened energy of charging a sheet in vacuum. Of the band gaps, only the screened hybrid's and G₀W₀'s have that energy too, so a level just beyond another method's edge (a negative depth) can be inside a free sheet's gap. The screened hybrid's depths can be a few tenths of an eV too large, as its gap is mostly wider than G₀W₀'s and lacks spin–orbit coupling. A substrate or a dielectric would narrow the gap, and make donors and acceptors shallower. A carrier spreads over the cell if its mean weight on the outer half of the atoms is over 60% of that on all. A charge that is only such a carrier isn't counted, and a method that doesn't hold a charge has no value for its levels. A defect that is positive at mid-gap acts as a donor, and one that is negative as an acceptor, while a neutral one may still be a deep trap. There two charges are given where a level lies within 0.1 eV, and a neutral defect's spread carrier counts as given up. The screening length is 2π times the in-plane polarisability. One-electron levels are Kohn–Sham eigenvalues above that method's valence band, aligned by the far atoms with no charge correction. They're among the ten bands on either side of the last filled one, less those that spread over the cell. Without spin or spin–orbit coupling each holds two electrons. HSE06's solid reservoirs have r²SCAN+rVV10's cells, which are scaled to its own minimum unless they hold layers, chains or molecules. In a limit that is rich in one of the host's elements, the monolayer sets the other's, and no further compound is considered. A method in which the monolayer is unstable against its elements has no such limits. Heights count from the bent sheet, and nearest atoms are in Å from the defect's middle, with z along the normal. Moments are Hirshfeld's. A small v is a vacancy.", "notes": ["HSE06 suits metals poorly, so its formation energies that rest on metallic Pd are less sure, though the levels don't rest on that. In HSE06, r²SCAN+rVV10 and rev-vdW-DF2 that metal has a cohesion of about 3.0, 4.4 and 4.0 eV an atom.", "Al_Se(-1) bends or strains the whole cell, so its energy depends on the cell's size.", "At the charge +2, r²SCAN+rVV10 didn't hold a further hole at the defect.", "At the charge -2, r²SCAN+rVV10 didn't hold a further electron at the defect.", "In HSE06 the charge +1 is stable over less than 0.15 eV, which is within the method's error."], "host_values": {"lattice_constants_Å": {"HSE06": [5.681, 5.846], "r²SCAN+rVV10": [5.642, 5.846], "rev-vdW-DF2": [5.678, 5.882]}, "bonds_in_HSE06_Å": {"Se–Se": [2.37], "Pd–Se": [2.43, 2.44]}, "band_gap_eV": {"HSE06": 2.21, "screened hybrid": 2.8, "r²SCAN+rVV10": 1.61, "rev-vdW-DF2": 1.39, "r²SCAN+rVV10 with spin–orbit coupling": 1.6, "G₀W₀ from r²SCAN, on HSE06's structure": 2.54}, "valence_band_from_the_vacuum_eV": {"HSE06": -5.97, "screened hybrid": -6.3, "r²SCAN+rVV10": -5.61, "rev-vdW-DF2": -5.6, "r²SCAN+rVV10 with spin–orbit coupling": -5.61}, "static_screening_length_in_r²SCAN+rVV10_Å": 28.5, "formation_energy_eV_per_formula_unit": {"HSE06": -1.3, "r²SCAN+rVV10": -0.51, "rev-vdW-DF2": -0.38}}, "formation_energy_when_neutral_eV": {"from fcc Al and solid Se (P3_121)": {"HSE06": 0.9, "r²SCAN+rVV10": 0.86, "rev-vdW-DF2": 0.61}, "on the two limits": "They are lower bounds, since a guest's own compounds with the host's elements may form first, which can raise them by several eV.", "Se-rich, with Al from fcc Al": {"HSE06": 0.9, "r²SCAN+rVV10": 0.86, "rev-vdW-DF2": 0.61}, "Pd-rich, with Al from fcc Al": {"HSE06": 0.25, "r²SCAN+rVV10": 0.6, "rev-vdW-DF2": 0.42}}, "charge_with_the_Fermi_level_at_mid_gap": {"HSE06": "0 or -1", "screened hybrid": "0 or -1", "r²SCAN+rVV10": "0 or -1", "rev-vdW-DF2": "0 or -1"}, "charges_stable_within_the_gap": {"HSE06": [1, 0, -1], "screened hybrid": [1, 0, -1]}, "charge_transition_levels": [{"transition": "(+1/0)", "from_the_vacuum_eV": {"HSE06": -5.93, "screened hybrid": -5.97, "r²SCAN+rVV10": -5.79, "rev-vdW-DF2": -5.79, "r²SCAN+rVV10 with spin–orbit coupling": -5.79}, "above_the_valence_band_eV": {"HSE06": 0.05, "screened hybrid": 0.33, "r²SCAN+rVV10": -0.18, "rev-vdW-DF2": -0.19, "r²SCAN+rVV10 with spin–orbit coupling": -0.19}, "below_the_conduction_band_eV": {"HSE06": 2.17, "screened hybrid": 2.47, "r²SCAN+rVV10": 1.79, "rev-vdW-DF2": 1.58, "r²SCAN+rVV10 with spin–orbit coupling": 1.79}}, {"transition": "(0/-1)", "from_the_vacuum_eV": {"HSE06": -4.9, "screened hybrid": -4.92, "r²SCAN+rVV10": -4.79, "rev-vdW-DF2": -4.84, "r²SCAN+rVV10 with spin–orbit coupling": -4.79}, "above_the_valence_band_eV": {"HSE06": 1.08, "screened hybrid": 1.38, "r²SCAN+rVV10": 0.82, "rev-vdW-DF2": 0.75, "r²SCAN+rVV10 with spin–orbit coupling": 0.81}, "below_the_conduction_band_eV": {"HSE06": 1.14, "screened hybrid": 1.42, "r²SCAN+rVV10": 0.79, "rev-vdW-DF2": 0.64, "r²SCAN+rVV10 with spin–orbit coupling": 0.79}}], "agreement_of_the_methods": "HSE06, r²SCAN+rVV10 and rev-vdW-DF2 agree on the sign of the formation energy from the elements, and span 0.29 eV, or 32% of the largest. HSE06, screened hybrid, r²SCAN+rVV10 and rev-vdW-DF2 agree on its charge at mid-gap, though a level lies close to there. From the vacuum, the 4 functionals' (+1/0) levels span 0.18 eV, or 8% of HSE06's gap. From the vacuum, the 4 functionals' (0/-1) levels span 0.13 eV, or 6% of HSE06's gap.", "states": [{"charge": 1, "method": "HSE06", "net_spin_μB": 0, "structure": "One Al lies 1.06 Å inwards and 0.41 Å sideways from a site of Se, with 1 Se at 2.28 Å and 2 Pd at 2.43 and 2.48 Å. The sheet bends by 0.4 Å across the cell.", "Bader_charges_e": ["Al +1.71"], "one_electron_levels_in_the_gap_eV": {"HSE06": ["0.84: empty, 50% on Se, 43% on Pd, 7% on Al", "2.03: empty, 57% on Se, 39% on Pd", "2.11: empty, 57% on Se, 37% on Pd, 6% on Al"], "r²SCAN+rVV10 with spin–orbit coupling": ["0.37 (×2): empty", "1.47 (×2): empty", "1.55 (×2): empty"]}, "charge_correction_eV": 0.66, "nearest_atoms": ["Al -0.13 0.16 -0.64", "Se -1.48 1.55 -1.83", "Pd -0.32 -2.26 -0.14", "Pd 2.25 0.36 -0.21", "Se -2.59 -1.67 -0.98", "Se 1.51 2.61 0.40", "Pd -3.32 0.60 -0.45", "Pd -0.61 3.49 -0.54", "Se 1.82 -3.08 0.71", "Se 3.04 -1.85 -0.89"]}, {"charge": 0, "method": "HSE06", "net_spin_μB": 1, "structure": "One Al lies 0.96 Å inwards and 0.08 Å sideways from a site of Se, with 1 Se at 2.33 Å and 2 Pd at 2.40 Å. The sheet bends by 0.4 Å across the cell.", "largest_moments_μB": ["Pd 0.17", "Pd 0.16", "Se 0.15", "Se 0.15", "Al 0.09"], "Bader_charges_e": ["Al +1.81"], "one_electron_levels_in_the_gap_eV": {"HSE06": ["0.20: up, filled, 58% on Se, 33% on Pd, 8% on Al", "0.89: down, empty, 50% on Se, 39% on Pd, 11% on Al"], "r²SCAN+rVV10 with spin–orbit coupling": ["0.15: filled", "0.46: empty"]}, "nearest_atoms": ["Al 0.00 0.00 -0.53", "Se -1.44 1.52 -1.55", "Pd 2.30 0.60 -0.29", "Pd -0.59 -2.31 -0.26", "Se 1.51 2.77 0.39", "Se -2.78 -1.59 -1.04", "Se 1.62 -2.95 0.56", "Se 2.92 -1.66 -0.94", "Pd -3.42 0.66 -0.38", "Pd -0.65 3.58 -0.45"]}, {"charge": -1, "method": "HSE06", "net_spin_μB": 0, "structure": "One Al lies 0.91 Å inwards and 0.12 Å sideways from a site of Se, with 2 Pd at 2.37 Å and 1 Se at 2.38 Å. The sheet bends by 0.5 Å across the cell.", "Bader_charges_e": ["Al +1.91"], "one_electron_levels_in_the_gap_eV": {"HSE06": ["0.10: filled, 68% on Se, 30% on Pd", "0.48: filled, 56% on Se, 33% on Pd, 10% on Al"], "r²SCAN+rVV10 with spin–orbit coupling": ["0.08 (×2): filled", "0.37 (×2): filled"]}, "charge_correction_eV": 0.65, "nearest_atoms": ["Al 0.00 0.00 -0.64", "Pd -0.77 -2.23 -0.55", "Pd 2.23 0.79 -0.63", "Se -1.54 1.61 -1.48", "Se 1.39 2.86 0.21", "Se 2.80 -1.49 -1.21", "Se 1.44 -2.77 0.26", "Se -2.96 -1.44 -1.19", "Pd -3.58 0.78 -0.42"]}], "run_times": ["r²SCAN+rVV10 single point in our DFT code (48 atoms): 26 s on 4 vCPUs (AMD EPYC).", "r²SCAN+rVV10 rough relaxations of the search, up to eight in turn, in our DFT code, 17 runs (48 atoms): 93 to 1,422 s each on 4 vCPUs (AMD EPYC 9755).", "relaxations with a learned potential, and not DFT (48 atoms): 6 s on one shared H100.", "r²SCAN+rVV10 single point in our DFT code, 5 runs (72 atoms): 30 to 164 s each on 16 vCPUs (AMD EPYC, AMD EPYC 9755).", "r²SCAN+rVV10 relaxation in our DFT code, 7 runs (72 atoms): 100 to 428 s each on 16 vCPUs (AMD EPYC 9755).", "HSE06 single point in our DFT code (72 atoms): 16 s on one H200.", "HSE06 relaxation in our DFT code, 8 runs (72 atoms): 14 to 33 s each on one H100.", "HSE06 search for a lower electronic state in our DFT code, 3 runs (72 atoms): 36 to 38 s each on one H100.", "r²SCAN+rVV10 search for a lower electronic state in our DFT code, 3 runs (72 atoms): 346 to 730 s each on 16 vCPUs (AMD EPYC 9755).", "screened hybrid single point in our DFT code (72 atoms): 26 s on one H200.", "screened hybrid single point with a search for a lower electronic state in our DFT code, 3 runs (72 atoms): 37 to 70 s each on one H100.", "rev-vdW-DF2 single point in our DFT code (72 atoms): 23 s on 16 vCPUs (AMD EPYC).", "rev-vdW-DF2 relaxation with a search for a lower electronic state in our DFT code, 3 runs (72 atoms): 90 to 294 s each on 16 vCPUs (AMD EPYC 9755).", "r²SCAN+rVV10 spin–orbit single point in our DFT code (72 atoms): 11 s on one H200.", "r²SCAN+rVV10 spin–orbit single point with a search for a lower electronic state in our DFT code, 3 runs (72 atoms): 17 to 31 s each on one H100."]}